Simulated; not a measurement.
{"formula": "RbFeO2", "space_group": "Pbca", "property": "orbital make-up of the electronic states", "method": {"name": "r²SCAN+U (U = 2.5 eV on Fe), with Löwdin's projections of the states", "program": "our DFT code", "known_error": "In our tests on eleven compounds of Cr to Ni, VASP's U, which acts on other orbitals than our DFT code's, gave the d states 1 to 9 points more of the valence edge, in one made the lowest empty state another band's, and moved the d states' centre up by up to 0.4 eV and the anion's p down by up to 0.6 in the five where those were compared, while another choice of orbitals often changes a share by 10 to 60% of itself."}, "notes": ["Our DFT code projects the states on free atoms' orbitals, made orthogonal by Löwdin's method, and our own script averages over energy, so counts and shares are approximate.", "A shell's centre is the mean energy of the middle 80% of its filled states, over all its element's atoms, and its marks are the means around their 10% and 90% points. Its count includes its share of the bonds, so a formally empty shell has one too.", "What a shell has below the lowest energy that is counted, as in the 2s bands of N, O and F, is left out, so its count can be short.", "Energies are from the valence-band top, and states are counted down to −12 eV, or −17 for Rb 4p. A shell may have gaps between its marks, so its centre is a mean and needn't be a level. Weight in a distant band can pull a mark far out, and the centre too.", "The U lowers the filled states of the shell that it acts on and raises the empty ones, so these figures depend on its size.", "The shares of the highest filled and the lowest empty state are means over any states that are degenerate with them. Those within 0.3 eV can differ, since a flatter band nearby can outweigh that state.", "The rest of the states lies in shells that aren't named, such as most elements' outer s, or in no orbital, as between the atoms. Most metals' empty p shells aren't projected on, so their neighbours' counts and shares take in part of that weight.", "These states are calculated without spin–orbit coupling, which would split Rb 4p.", "The remaining notes are on the crystal's structure and ground state.", "In our tests on oxides, the gap in r²SCAN with a U missed measured ones by 0.5 eV on average, and was about as often too wide as too narrow.", "r²SCAN+U can choose the wrong magnetic order, or give one to a crystal that really has none."], "structure": {"cell": {"a": 5.713, "b": 11.489, "c": 16.424}, "sites": [["Rb", "8c", 0.1942, 0.2384, 0.1857], ["Rb", "8c", 0.247, 0.0131, 0.5628], ["Fe", "8c", 0.2113, 0.2387, 0.4366], ["Fe", "8c", 0.2448, 0.0062, 0.8116], ["O", "8c", 0.0536, 0.52, 0.2212], ["O", "8c", 0.0854, 0.7123, 0.0191], ["O", "8c", 0.1742, 0.5971, 0.3962], ["O", "8c", 0.1953, 0.1577, 0.8493]], "relaxed_in": "r²SCAN+U (U = 2.5 eV on Fe)", "starting_structure": "a measured one from the Crystallography Open Database"}, "values": {"filled_shells": {"Rb 4p": {"electrons_per_atom": 6.0, "centre_eV": -9.9, "lower_mark_eV": -10.3, "upper_mark_eV": -9.5}, "Fe 3d": {"electrons_per_atom": 5.8, "centre_eV": -4.47, "lower_mark_eV": -5.8, "upper_mark_eV": -0.8}, "O 2p": {"electrons_per_atom": 5.2, "centre_eV": -1.94, "lower_mark_eV": -5.0, "upper_mark_eV": -0.3}}, "shares_within_0.3_eV_of_the_valence_band_top_percent": {"O 2p": 78, "Fe 3d": 19, "the rest": 3}, "shares_within_0.3_eV_of_the_conduction_band_bottom_percent": {"Fe 3d": 84, "O 2p": 12, "the rest": 4}, "shares_of_the_highest_filled_state_percent": {"O 2p": 79, "Fe 3d": 18, "the rest": 3}, "shares_of_the_lowest_empty_state_percent": {"Fe 3d": 86, "O 2p": 10, "the rest": 4}}, "ground_state": {"method": "r²SCAN+U", "program": "our DFT code", "energy_above_hull_meV_per_atom": 0, "magnetic_order": "antiferromagnetic"}, "notes_on_the_results": {"notes": ["The highest energy at which Rb 4p holds most of the states is −9.44 eV, and the next band begins 3.50 eV above that."]}, "run_times": {"this_property": ["Our DFT code, r²SCAN+U single point with density of states (64 atoms, 45 k-points, 200-point k-mesh for the density of states, spin-polarised): 26 min on 16 vCPUs (AMD EPYC)."]}}